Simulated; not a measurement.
{"formula": "Pd5PtAu2", "space_group": "Pbam", "property": "orbital make-up of the electronic states", "method": {"name": "r²SCAN, with Löwdin's projections of the states", "program": "our DFT code", "known_error": "In our tests on 61 crystals, our DFT code and VASP agreed within 0.05 eV on a centre and 1 point on a share nine times in ten, but another choice of orbitals often changes a share by 10 to 60% of itself, and typically moves a centre by 0.1 eV, or by 0.3 for an early metal's d and 0.7 for a metal's p."}, "notes": ["Our DFT code projects the states on free atoms' orbitals, made orthogonal by Löwdin's method, and our own script averages over energy, so counts and shares are approximate.", "A shell's centre is the mean energy of the middle 80% of its filled states, over all its element's atoms, and its marks are the means around their 10% and 90% points. Its count includes its share of the bonds, so a formally empty shell has one too.", "Energies are from the Fermi level, and states are counted down to −12 eV. A shell may have gaps between its marks, so its centre is a mean and needn't be a level. Weight in a distant band can pull a mark far out, and the centre too.", "Densities of states are of both spins, and are converged to about 5%, except beside narrow peaks and in dips. Those at the Fermi level are averaged over about 0.1 eV, so beside a steep edge they take in its tail.", "The rest of the states lies in shells that aren't named, such as most elements' outer s, or in no orbital, as between the atoms. Most metals' empty p shells aren't projected on, so their neighbours' counts and shares take in part of that weight.", "These states are calculated without spin–orbit coupling, which would split Au 5d and Pt 5d."], "values": {"filled_shells": {"Pd 4d": {"electrons_per_atom": 9.3, "centre_eV": -2.31, "lower_mark_eV": -4.8, "upper_mark_eV": -0.5}, "Pt 5d": {"electrons_per_atom": 9.0, "centre_eV": -2.68, "lower_mark_eV": -5.2, "upper_mark_eV": -0.4}, "Au 5d": {"electrons_per_atom": 9.7, "centre_eV": -3.97, "lower_mark_eV": -5.4, "upper_mark_eV": -1.1}}, "states_at_the_fermi_level_per_eV_per_atom": 1.14, "mean_states_per_eV_per_atom_in_ranges_from_the_fermi_level": {"−1.5 to 0 eV": 1.83, "−0.3 to 0 eV": 1.65, "0 to 0.3 eV": 0.79, "0 to 1.5 eV": 0.39}, "shares_at_the_fermi_level_percent": {"Pd 4d": 70, "Pt 5d": 17, "Au 5d": 5, "the rest": 7}, "states_at_the_fermi_level_per_eV_per_atom_of_its_element": {"Pd 4d": 1.28, "Pt 5d": 1.58, "Au 5d": 0.21}}, "structure": {"cell": {"a": 5.586, "b": 11.176, "c": 3.991}, "sites": [["Pd", "2a", 0, 0, 0], ["Pd", "4g", 0.0111, 0.2503, 0], ["Pd", "4h", 0.2402, 0.6232, 0.5], ["Pt", "2c", 0, 0.5, 0], ["Au", "4h", 0.2406, 0.8734, 0.5]], "relaxed_in": "r²SCAN", "starting_structure": "a calculated one from the Alexandria database"}, "ground_state": {"method": "r²SCAN", "program": "our DFT code", "energy_above_hull_meV_per_atom": 24, "magnetic_order": "none"}, "notes_on_the_results": {"notes": ["Within 1.5 eV of the Fermi level the density of states, per eV and atom and averaged over about 0.1 eV, is highest (2.37) at −0.45 eV. Within 1.5 eV of the Fermi level it is lowest (0.23) at +0.80 eV."]}, "run_times": {"this_property": ["Our DFT code, r²SCAN single point with density of states (16 atoms, 252 k-points, 1,224-point k-mesh for the density of states): 75 s on 16 vCPUs (Intel Xeon)."]}}